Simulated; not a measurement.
{"film": "amorphous In–Zn oxide (In:Zn = 5:1)", "defect": "one H in an oxygen vacancy", "method": "Plane-wave PAW DFT in VASP 6.6.1, with the potentials In_d, Ga_d_GW, Zn, O and H, at 450 eV, in a periodic amorphous cell of about 72 metal atoms, made self-consistent at the one k-point (¼, ¼, ¼). Each run begins with a rough one in PBEsol, which in a charged cell gives a BRMIX warning, as it starts from neutral atoms. Every run is a single point at a structure that r²SCAN relaxed in our DFT code, in a cell that a learned potential had quenched. A defect's structure is a minimum from a search about one site. It needn't be the lowest there, nor its charge the stable one. The cell has one defect for about 100 O, and a uniform background cancels any charge. Its O are matched to the perfect film's by the least movement, which also names any vacant site, and a distance from the defect is from the nearest of that site and its H. r²SCAN and LAK are meta-GGAs, and HSE06 is a screened hybrid. A shift is a core electron's binding energy, as XPS sees it, less its element's mean in the perfect cell. An initial-state shift has no hole, and is that of the depth of r²SCAN's 1s level, for the metals too. A shift with the hole comes from the cost in total energy of taking an electron from one atom's O 1s, In 3d, Ga 2p or Zn 2p shell and out of the cell, while the valence electrons relax, without spin, and the atoms and the other core electrons are held. That cost less the 1s level's depth is set against its mean over eight O, or two atoms of that metal, drawn at random from the perfect cell, and the difference is added to the initial-state shift. A defect's cell is aligned with the perfect one on the levels of the half of the atoms that lie furthest from the defect. The atoms described are any hydroxyl's O, the nearest metal to any H on metal and, where electrons are trapped, the nearby metal or pair of metals whose spheres gain most s electrons in r²SCAN. Beside an H, those must also match the metals that hold the electrons in our DFT code. If that leaves no O or no metal, the most changed one is added, which is that within 4 Å whose 1s level the defect moves most, up or down. In, Ga and Zn count as bonded to O within 2.65, 2.35 and 2.5 Å, and to H within 2.45, 2.2 and 2.25, and H to O within 1.3.", "film's_making": "The film is modelled by 7 cubic, periodic and stoichiometric cells of 174 atoms, with no surface and no hydrogen of their own. A learned potential cooled each from a melt, at 30 K/ps from 1,900 to 700 K, at no pressure. Most compositions were cooled more slowly, but those like this one then tend to crystallise. 1 more of this film's cells was dropped for beginning to crystallise. r²SCAN relaxed the cells to zero pressure, though a cube keeps a shear stress of about 1 GPa, and aged them: it put a vacancy (neutral, and +2) or a proton at each O, or a hydride beside each metal atom, relaxed, undid that and relaxed again, and kept any form that was over 0.04 eV lower with no O–O or metal–metal bond. A wider search can still find lower ones. A sputtered or ALD film isn't made so, and its structure may differ.", "known_errors": "An initial-state shift can have the wrong sign beside a defect: in our first 450 or so defects, r²SCAN's hole added 0.4 to 1.0 eV at a hydroxyl, and took 0.3 to 1.0 eV from a metal with trapped electrons, 0.2 ± 0.1 from a hydride's metal and 0.1 ± 0.2 from an O beside a vacancy. Beside a charged defect that was alone, with no free carriers, the shifts would be roughly 0.2 eV higher for each positive charge and lower for each negative one, which can be 100% of them, and that isn't added. The few drawn atoms leave the zero of the shifts with a hole unsure by about 0.04 eV, or 8% of a shift of 0.5 eV. In five defects' cells, a cutoff of 600 eV or four k-points moved r²SCAN's shifts by at most 0.01 eV, or 2% of their mean size. Between gases, such shifts were within about 5% of those of PySCF with all electrons, though each metal had only two or three gases. No larger cell was tried, and no second code has repeated a film.", "lab_check": "Against hydroxyls' measured O 1s shifts in eight crystalline hydroxides and oxyhydroxides, r²SCAN's were 14% (0.16 eV) off on average, mostly too small, which passes our bar of 25%. LAK's and HSE06's were 12% off. In amorphous InGaZnO₄, ZnGa₂O₄ and ZnAl₂O₄, seven separations of O 1s from a metal's line, less the same in that metal's own oxide, were 92% (0.23 eV) off in r²SCAN, which misses that bar, though the sources themselves scatter by 0.1 to 0.3 eV. The shifts of metal–metal bonds in GaSe and InSe had the right sign and were 33% too small, but are too few for a test. No shift at a vacancy or a hydride was checked.", "series": "XPS shifts: single H atoms in oxygen vacancies in amorphous In–Zn oxide (In:Zn = 5:1)", "cell": {"name": "cell 5, site 113", "atoms_with_no_defect": "In60 Zn12 O102", "side_Å": 13.24, "film's_density_g/cm³": 6.63}, "charge": "+1", "hydrogen_is": "H on metal", "metals_about_the_vacant_site_in_the_perfect_film": "In3", "atoms_within_4_Å_of_the_defect_or_described_below,_by_their_numbers_in_this_cell,_xyz_in_Å": "the vacant site: 0.06 0.14 -0.23; H 173: 0.00 0.00 0.00; In 50: 0.03 0.77 1.69; In 37: -0.13 -1.62 -1.26; In 1: -1.86 1.10 -0.86; O 116: -0.76 2.37 0.42; O 76: -0.73 -2.47 0.54; O 85: 0.18 2.00 -2.28; O 168: 2.03 -1.74 -0.96; O 156: -2.15 -0.85 -1.81; O 109: -2.99 -0.07 0.53; O 74: 0.21 -0.61 -3.23; Zn 68: -2.16 -1.64 1.51; O 99: 1.83 1.67 2.21; O 130: 0.68 -0.52 3.32; O 145: -1.71 1.13 2.86; In 31: 0.55 3.57 -1.01; Zn 62: 3.55 -0.68 -0.11; In 13: 1.52 0.94 -3.45; Zn 65: 2.19 -2.88 0.67; O 120: 3.14 -1.26 1.71; O 172: -2.70 1.73 -2.61", "about_this_form": ["The perfect film here is a lower form of the cell, to which the search for this defect led, though the drawn atoms are the first form's."], "atoms": [{"line": "O 1s of atom 156", "is": "the most changed O within 4 Å", "neighbours_(and_how_many_O_each_metal_has)": "In at 2.12 Å (6 O), In at 2.19 Å (5 O), In at 2.23 Å (6 O), In at 2.23 Å (5 O)", "from_the_defect_Å": 2.9, "in_the_perfect_film": "In at 2.10 Å (6 O), In at 2.16 Å (6 O), In at 2.26 Å (5 O), In at 2.32 Å (6 O)", "moved_from_there_Å": 0.14, "initial-state_shift_in_r²SCAN_eV": 0.34, "of_which_the_change_from_the_perfect_film_eV": 0.51, "shift_with_the_hole_eV": {"r²SCAN": 0.23, "LAK": 0.23, "HSE06": 0.25}}, {"line": "In 3d of atom 50", "is": "the nearest metal to an H on metal", "neighbours": "O at 2.08, 2.13, 2.17 and 2.20 Å; H at 1.86 Å; nearest metal In at 3.15 Å", "from_the_defect_Å": 1.86, "in_the_perfect_film": "O at 2.04, 2.08, 2.15, 2.20 and 2.22 Å; nearest metal In at 3.10 Å", "moved_from_there_Å": 0.06, "initial-state_shift_in_r²SCAN_eV": 0.65, "of_which_the_change_from_the_perfect_film_eV": 0.56, "shift_with_the_hole_eV": {"r²SCAN": 0.43, "LAK": 0.43, "HSE06": 0.47}}], "other_atoms_within_4_Å": {"columns": "the atom (and its neighbours), its distance from the defect in Å, its initial-state shift in r²SCAN, and the change in that from the perfect film, in eV", "rows": ["In 37 (5 O and 1 H, was 6 O) 2.05 -0.01 0.65", "In 1 (5 O and 1 H, was 5 O) 2.24 0.93 0.71", "O 116 (In3Zn) 2.47 0.67 0.46", "O 76 (In2Zn) 2.63 -0.57 0.26", "O 85 (In4, was In3) 2.77 0.45 0.31", "O 168 (InZn3) 2.82 0.01 0.20", "O 109 (In3Zn) 3.04 0.46 0.17", "O 74 (In4) 3.10 0.16 0.18", "Zn 68 (4 O) 3.11 0.15 0.13", "O 99 (In4) 3.32 0.26 0.06", "O 130 (In3Zn) 3.43 0.07 0.08", "O 145 (In3) 3.52 0.01 0.07", "In 31 (6 O) 3.55 0.14 0.11", "Zn 62 (4 O) 3.59 0.42 0.07", "In 13 (4 O) 3.63 0.44 0.14", "Zn 65 (5 O) 3.68 -0.20 0.03", "O 120 (In2Zn2) 3.79 -0.17 0.05", "O 172 (In4) 3.98 0.18 0.08"]}, "initial-state_shifts_in_r²SCAN_of_the_cell's_101_O": {"mean_change_from_the_perfect_film_of_the_12_within_4_Å_eV": 0.2, "greatest_eV": {"here": 0.82, "at_the_same_sites_in_the_perfect_film": 0.79}, "number_over_+0.8_eV": {"here": 1, "at_the_same_sites_in_the_perfect_film": 0}}, "rough_addition_to_the_shifts_beside_the_defect_if_it_were_alone,_with_no_background_or_free_carriers,_as_a_point_charge_in_the_film's_calculated_static_permittivity_eV": 0.16, "mean_seconds_for_one_hole_on_16_vCPUs,_with_the_last_two_starting_from_r²SCAN's_orbitals": {"the start in PBEsol": 273, "r²SCAN": 425, "LAK": 636, "HSE06": 2829}, "run_times": ["r²SCAN ground state, with core levels and field gradients, in VASP, 2 runs (174 atoms): 369 to 610 s each on 16 vCPUs (AMD EPYC).", "single points with a core hole in r²SCAN, then LAK, then HSE06, in VASP, 2 runs (174 atoms): 3,871 to 4,456 s each on 16 vCPUs (AMD EPYC).", "LAK ground state, with core levels and field gradients, in VASP (174 atoms): 1,080 s on 16 vCPUs (Intel Xeon).", "HSE06 ground state, with core levels and field gradients, in VASP (174 atoms): 2,067 s on 16 vCPUs (AMD EPYC)."]}